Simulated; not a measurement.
{"formula": "Na2Ba6Nb2O9(PO4)2", "space_group": "P-3m1", "property": "refractive index and optical absorption", "method": {"name": "r²SCAN by independent particles, moved to HSE06's gap, without excitons, local fields, phonons or spin–orbit coupling", "program": "dft", "known_error": "In our tests on 54 crystals with direct gaps over 1.2 eV, it missed the refractive index measured below the gap by 3% on average, while Abbe numbers were about a quarter too high, and absorption near the edge was often only half the measured."}, "notes": ["The onsets share the error of HSE06's gap. In our tests on 35 oxides of early transition metals to which it gave over 4 eV, HSE06's gap was always wider than the measured one, mostly an edge of absorption, by 1.0 eV on average.", "The remaining notes are on the crystal's structure and ground state.", "In a wide-gap oxide of Ti, V, Nb, Ta, Mo or W, the gap in r²SCAN is typically 0 to 15% below the measured edge of absorption, by our tests."], "values": {"refractive_index_at_long_wavelengths": 1.89, "electronic_permittivity": 3.56, "refractive_index_at_589_nm": 1.92, "refractive_index_at_589_nm_by_polarisation": {"across c": 1.92, "along c": 1.93}, "birefringence_at_long_wavelengths": 0.009, "birefringence_at_589_nm": 0.008, "abbe_number": 38, "onset_of_direct_absorption_at_1_per_μm_eV": 4.88, "onset_above_band_gap_eV": 0.2, "onset_of_direct_absorption_at_10_per_μm_eV": 5.17, "direct_absorption_at_589_nm_per_μm": 0, "efficiency_of_an_ideal_solar_cell_0.5_μm_thick_by_direct_absorption_percent": 0.0}, "structure": {"cell": {"a": 5.821, "c": 14.571}, "sites": [["Na", "2c", 0, 0, 0.2537], ["Ba", "1a", 0, 0, 0], ["Ba", "1b", 0, 0, 0.5], ["Ba", "2d", "1/3", "2/3", 0.157], ["Ba", "2d", "1/3", "2/3", 0.681], ["Nb", "2d", "1/3", "2/3", 0.9122], ["P", "2d", "1/3", "2/3", 0.3951], ["O", "2d", "1/3", "2/3", 0.4999], ["O", "3e", 0.5, 0, 0], ["O", "6i", 0.1767, 0.8233, 0.8395], ["O", "6i", 0.1891, 0.8109, 0.3568]], "relaxed_in": "r²SCAN", "starting_structure": "a measured one from the Crystallography Open Database"}, "ground_state": {"method": "r²SCAN", "program": "dft", "energy_above_hull_meV_per_atom": 0, "magnetic_order": "none"}, "notes_on_the_results": {"notes": ["Every transition is moved up by 0.99 eV, which makes the least direct gap 4.68 eV, as in HSE06. That is also its band gap.", "The transition across r²SCAN's least direct gap, at Γ, is forbidden or nearly so: its Kane energy 2|p|²/m is under 0.01 eV. The first transition at that point whose mean Kane energy is 1 eV or more lies 1.05 eV higher.", "Some polarisation reaches 1 per μm at 4.82 eV, and at 5.10 eV all of them do, a spread of 0.28 eV. By axis, it is first reached at 4.82 eV across c and 5.10 eV along c.", "Up to 12 eV, the mean ε₂, smoothed, has peaks of 4.0 at 6.6 eV and 4.9 at 10.3 eV."]}, "run_times": {"this_property": ["HSE06 single point with band energies (29 atoms, 36 k-points, bands at 3 k-points): 57 s on 16 vCPUs (AMD EPYC).", "r²SCAN single point with independent-particle optics, 2 runs (29 atoms, 50 k-points): 34 s (1 k-point for the optics, 91 empty bands) and 27 min (130 empty bands) on 4 vCPUs (AMD EPYC).", "Together these used 2.1 vCPU-hours."]}}